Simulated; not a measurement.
{"formula": "PbTa4O11", "space_group": "R32", "property": "lattice thermal conductivity", "of": {"temperature_K": 600}, "method": {"name": "the phonons' Boltzmann equation with three-phonon, four-phonon and isotope scattering, and wave-like tunnelling between branches, on forces from r²SCAN", "program": "The DFT code, phono3py 4.13 and FourPhonon 1.3, with our own scripts for the force constants", "known_error": "In our tests near 300 K, some in PBEsol, crystals that were too anharmonic for this method or had imaginary modes came out at 0.3 to 4 times the measured value."}, "notes": ["An element's sites are numbered in the order in which the structure lists them.", "Wavevectors q are in the reciprocal axes of the conventional cell.", "The vibrations are calculated without spin–orbit coupling, which can shift them with such heavy atoms.", "The remaining notes are on the crystal's structure and ground state.", "In a wide-gap oxide of Ti, V, Nb, Ta, Mo or W, the gap in r²SCAN is typically 0 to 15% below the measured edge of absorption, by our tests."], "caution": "Some of these results are doubtful; see the notes after them.", "structure": {"cell": {"a": 6.245, "c": 36.943}, "sites": [["Pb", "6c", 0, 0, 0.082], ["Ta", "6c", 0, 0, 0.2506], ["Ta", "9d", 0.3683, 0, 0], ["Ta", "9e", 0.6429, 0, 0.5], ["O", "6c", 0, 0, 0.1562], ["O", "6c", 0, 0, 0.3434], ["O", "9d", 0.7511, 0, 0], ["O", "9e", 0.2439, 0, 0.5], ["O", "18f", 0.0257, 0.2687, 0.2811], ["O", "18f", 0.0518, 0.7718, 0.7817]], "relaxed_in": "r²SCAN", "starting_structure": "a measured one from the Crystallography Open Database"}, "values": {"conductivity_W_per_m_K": null}, "ground_state": {"method": "r²SCAN", "program": "dft", "energy_above_hull_meV_per_atom": 0, "magnetic_order": "none"}, "notes_on_the_results": {"notes": ["The conductivity isn't settled, since at 600 K the calculated widths of its phonons are on average 9.9% of their frequencies, and we trust this perturbation theory only up to 8%. The fitted force constants give no imaginary phonon.", "The solution itself came to 1.44 W/(m K), as a mean over directions. That and the figures below may be far off, and count as no values. In our tests, crystals that were too anharmonic mostly came out at 0.4 to 0.9 times their measured conductivities, but CuI at 4 times. The force constants were fitted to the forces in 48 randomly displaced supercells, with Born charges found by perturbation theory with r²SCAN.", "By direction, the solution came to 1.28 W/(m K) in the plane of a and b, and 1.74 along c.", "The heat capacity is 2.94 MJ/(m³ K). In displacements as large as classical thermal motion's, the cubic forces are 18% of the harmonic ones. The strongest bonds set that figure, which says little of a loosely held atom. Over all the modes, most of which carry little heat, the phonons' widths are on average 9.9% of their frequencies. Four-phonon collisions make 25% of the scattering of those that carry the heat.", "Half of the heat is carried by phonons below 79 cm⁻¹, and nine tenths below 359, in a spectrum that reaches 895. Half is carried by free paths of over 1.8 nm, in modes that hold 1.7% of the heat capacity. Half is carried by phonons that are faster than 2.3 km/s, and half by those that live longer than 0.90 ps. These medians follow whichever modes still carry the heat, so more scattering can raise them.", "By frequency, in steps of 100 cm⁻¹ from zero, the shares of the heat are 62, 21, 5, 3, 2, 2 and 2%, with 4% above 700. By branch, counted from the lowest at each wavevector, the first 6 carry 12, 22, 5, 1, 5 and 1%, and the other 90 together 55%.", "These are the 8 modes with the largest shares of the heat on this mesh of 147 wavevectors, each with its number of equivalent wavevectors, its frequency, speed and lifetime, and their joint share: branch 2 at q = (1/7, 0, 0), ×6, 27 cm⁻¹, 2.8 km/s, 8.0 ps, 8.3%; branch 2 at q = (0, 0, 1), a wave that triples the cell, ×2, 28 cm⁻¹, 2.6 km/s, 18 ps, 6.9%; branch 1 at q = (0, 0, 1), a wave that triples the cell, ×2, 28 cm⁻¹, 2.8 km/s, 12 ps, 5.2%; branch 5 at q = (0, 0, 1), a wave that triples the cell, ×2, 50 cm⁻¹, 3.7 km/s, 5.9 ps, 4.5%; branch 3 at q = (1/7, 0, 0), ×6, 41 cm⁻¹, 3.2 km/s, 2.7 ps, 3.6%; branch 2 at q = (0, 1/7, 1), ×6, 36 cm⁻¹, 2.3 km/s, 3.1 ps, 2.1%; branch 1 at q = (1/7, 0, 0), ×6, 18 cm⁻¹, 2.7 km/s, 1.8 ps, 1.7%; branch 1 at q = (0, 1/7, 1), ×6, 30 cm⁻¹, 2.4 km/s, 2.3 ps, 1.7%. The modes nearest Γ also stand for the longer waves that the mesh misses, so their shares, and those of the lowest frequencies, depend on the mesh. The four-phonon rates are sampled at random, so the lifetime and share of a mode that is scattered mostly that way can be far off.", "It would be 16% higher without four-phonon scattering, the same with one isotope of each element, and the same by relaxation times, which treat every collision as resisting the flow. Tunnelling between modes gives 64% of it, or 0.92 W/(m K), which is left out of the shares of the heat above. Our own correction for the longest sound waves, which phono3py's mesh samples poorly, gives 6% of the conductivity. In grains of 100 nm, whose walls scatter every phonon, it is 1.39 W/(m K), or 97% as much. That includes 0.92 W/(m K) of tunnelling, which was calculated again with the walls' scattering added to the modes' widths. Of the heat in those grains, tunnelling aside, half is carried below 88 cm⁻¹ and nine tenths below 403, and the lowest three branches carry 35%. With tunnelling, the conductivity within such a grain is 1.26 W/(m K) along a, 1.26 along b and 1.64 along c. Tunnelling isn't calculated again for the mean values without four-phonon scattering and with one isotope of each element, but is held at 0.92 W/(m K).", "By the fitted force constants, the lowest optical mode at Γ is 54 cm⁻¹, moving the atoms mostly perpendicular to c, with 56% of its kinetic energy on Pb and 38% on Ta (32% on Ta2); and the lowest mode of the waves that double the cell, at q = (0, 0, 3/2), is 38 cm⁻¹, moving the atoms mostly perpendicular to c, with 64% of its kinetic energy on Ta (51% on Ta2 and 11% on Ta1), 24% on Pb and 11% on O. Under 40 cm⁻¹ the fit can be off by tens of cm⁻¹, and can hide a weak instability. A mode can be low because its atoms are heavy, so these shares needn't show which atom is held most loosely.", "At 600 K its phonons are strongly damped. Heat then also shifts their frequencies, which is left out, and can change the value by a third or more.", "A separate calculation of its harmonic spectrum, by frozen waves, found no imaginary mode at its own wavevectors.", "The remaining notes are on the crystal's structure and ground state.", "The crystal's relaxation began in space group R3 with 32 atoms in the primitive cell, and ended within 0.03 Å of the higher symmetry of space group R32."]}, "run_times": {"this_property": ["Drawing of randomly displaced supercells: 2 s on 4 vCPUs (AMD EPYC).", "r²SCAN single point, 52 runs: from 7 s (96 atoms, 2 k-points) to 89 s (160 atoms, 6 k-points) on 16 vCPUs, summing to 19 min.", "r²SCAN DFPT permittivity and Born charges with their ground state (32 atoms, 32 k-points, further k-points of its own for the field's response): 19 s on 16 vCPUs (Intel Xeon).", "phono3py and FourPhonon, phonon Boltzmann transport with three-phonon scattering and randomly sampled four-phonon processes, after a fit of force constants to given forces (32 atoms, 147 three-phonon q-points): 7.5 min on 16 vCPUs (Intel Xeon).", "Together these used 7.2 vCPU-hours."]}}